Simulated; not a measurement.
{"formula": "Tl2PuI4Br2", "space_group": "C2/m", "property": "band gap", "method": {"name": "HSE06, without phonons or spin–orbit coupling", "program": "dft", "known_error": "We have no test on such magnets, and in our tests on four magnetic dioxides of actinides HSE06 missed the measured gap by 0.3 eV on average."}, "notes": ["The least direct gap is taken within one spin.", "HSE06's band edges were sought on its k-mesh, at points where the ground state's bands lie at or near their edges, and where its own levels pointed to a narrower gap. So a place that symmetry doesn't fix is usually taken from those bands, and is only rough.", "Spin–orbit coupling, which is left out, splits a partly filled f shell, and may change this gap markedly.", "Coordinates of k are in the reciprocal axes of the conventional cell.", "The remaining notes are on the crystal's structure and ground state.", "A partly filled 5f shell has several states in r²SCAN, and a calculation can end in one that is up to 0.1 eV per atom above the lowest, with another gap and another ranking of the magnetic orders.", "r²SCAN puts the filled 5f levels of plutonium too high and the empty ones too low, so the real gap may be much wider than r²SCAN's, as it was by 1.5 to 2 eV in our tests of three dioxides.", "r²SCAN+rVV10 can choose the wrong magnetic order, or give one to a crystal that really has none."], "caution": "The crystal's structure or ground state is in some doubt; see the notes after the results.", "values": {"band_gap_eV": 1.38, "gap_type": "indirect", "valence_top_at": "Γ", "conduction_bottom_at": "zone-boundary point k = (0.5, 0.5, 0)", "least_direct_gap_eV": 1.5, "least_direct_gap_at": "near k = (0, 0.67, 0)", "band_gap_with_spin_orbit_eV": null}, "structure": {"cell": {"a": 13.261, "b": 8.219, "c": 8.061, "beta": 127.19}, "sites": [["Tl", "4i", 0.2436, 0, 0.7394], ["Pu", "2a", 0, 0, 0], ["I", "8j", 0.0474, 0.258, 0.3008], ["Br", "4i", 0.2504, 0, 0.1654]], "relaxed_in": "r²SCAN+rVV10", "starting_structure": "a calculated one from the Alexandria database"}, "ground_state": {"method": "r²SCAN+rVV10", "program": "dft", "energy_above_hull_meV_per_atom": 47, "band_gap_eV": 0.64, "band_gap_with_spin_orbit_eV": 0.68, "magnetic_order": "ferromagnetic", "kind_of_order_is_decided_in_this_method": false}, "notes_on_the_results": {"notes": ["Both edges belong to the majority spin.", "HSE06 with spin–orbit coupling isn't set up here for magnets. The change that the coupling makes in r²SCAN+rVV10 would leave a gap of 1.42 eV, but what it does to this partly filled shell there needn't hold in HSE06.", "The remaining notes are on the crystal's structure and ground state.", "The ground state's moments on plutonium are the spins alone, without the orbital moments that spin–orbit coupling brings. The real moments on plutonium, and their order, may be quite different, or they may vanish.", "The magnetic order is undecided, since the lowest states are too close to rank with confidence. The spins lie 7.8 Å or more apart and hardly couple, so they would be paramagnetic at all but the lowest temperatures.", "The gap depends on the order: in r²SCAN+rVV10 and on the same k-points, another state, with opposed spins and no net moment, has a gap that is 0.05 eV wider."]}, "run_times": {"this_property": ["HSE06 single point with band energies, 2 runs (9 atoms, 3×3×3 k-mesh, bands at 10 k-points, spin-polarised): 11 to 22 min each on 16 vCPUs (Intel Xeon).", "PBEsol+U single point, 3 runs (9 atoms, 2×2×2 k-mesh, spin-polarised): 35 s to 3.2 min each on 4 vCPUs (Intel Xeon), summing to 5.3 min.", "PBEsol+U search for the lowest filling of the orbitals (9 atoms, 2×2×2 k-mesh, spin-polarised, light settings): 6.0 min on 4 vCPUs (Intel Xeon).", "Together these used 9.7 vCPU-hours."]}}